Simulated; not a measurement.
{"formula": "CaNi2Zn10", "space_group": "Fmmm", "property": "Bader charges", "method": {"name": "r²SCAN, with Bader's analysis of the density", "program": "our DFT code", "known_error": "In our tests on over 100 crystals, our DFT code's and VASP's mean charges of an element differed by 0.01 e in the median, and by about 0.3 e at most, in perchlorates, where our DFT code's match a calculation with all the electrons."}, "notes": ["Sites are numbered by element in the order of the structure's list, and are given only where an element's atoms differ by 0.05 e or more.", "A Bader charge is not an oxidation state: in a salt it's usually smaller, and in an alloy it also counts how the atoms share the space.", "Our own script averages the atoms' charges, and gives any maximum of the density on a bond between two like atoms of a non-metal or metalloid to those atoms.", "Electrons between the atoms, as in an electride, count as an atom's unless the density has a maximum there."], "values": {"mean_charges_e": {"Ca": 1.36, "Ni": -0.39, "Zn": -0.06}, "charges_of_unlike_sites_e": {"Zn1": -0.19, "Zn2": -0.07, "Zn3": 0.02}, "mean_basin_volumes_Å3": {"Ca": 13.1, "Ni": 13.4, "Zn": 15.0}}, "structure": {"cell": {"a": 5.008, "b": 12.355, "c": 12.28}, "sites": [["Ca", "4a", 0, 0, 0], ["Ni", "8e", 0.25, 0.25, 0], ["Zn", "8d", 0.25, 0, 0.25], ["Zn", "16m", 0, 0.1147, 0.3927], ["Zn", "16m", 0, 0.1804, 0.1662]], "relaxed_in": "r²SCAN", "starting_structure": "a calculated one from the Alexandria database"}, "ground_state": {"method": "r²SCAN", "program": "our DFT code", "energy_above_hull_meV_per_atom": 47, "magnetic_order": "none"}, "run_times": {"this_property": ["Our DFT code, r²SCAN single point with Bader charges (13 atoms, 500 k-points): 19 s on 16 vCPUs (AMD EPYC)."]}}